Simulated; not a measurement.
{"formula": "Cu3GaAl2Se6", "space_group": "C2", "property": "point defect", "of": {"defect": "Cu vacancy", "site": ["Cu", "2b", 0, 0.2517, 0.5]}, "method": {"name": "HSE06 supercell at one k-point, with the atoms held where r²SCAN left them after a search in PBEsol, and corrected for its size", "program": "VASP 6.6.1, with our DFT code for the band gap and the permittivities, and pydefect 0.10.1 for the correction", "known_error": "This sort of defect wasn't checked systematically, but donors' levels deeper than 0.1 eV were 0.3 eV from measured ones on average, and anion vacancies' 0.5 eV."}, "notes": ["A shallow level's depth isn't the hybrid's own, since the model takes its mass and permittivity from the study in r²SCAN.", "The remaining notes are on the crystal's structure and ground state.", "r²SCAN puts Cu's and Ag's filled d levels too high, so such a compound's gap is typically 0.6 to 1.1 eV too narrow, and can close."], "caution": "Some of these results are doubtful; see the notes after them.", "values": {"host_band_gap_eV": 1.91, "stable_charges": [0, -1], "transition_levels": [{"charges": "0/-1", "above_valence_band_eV": 0.08, "below_conduction_band_eV": 1.83, "kind": "shallow acceptor"}]}, "structure": {"cell": {"a": 7.919, "b": 11.061, "c": 12.521, "beta": 108.43}, "sites": [["Cu", "2a", 0, 0, 0], ["Cu", "2b", 0, 0.2517, 0.5], ["Cu", "4c", 0.1665, 0.5008, 0.3336], ["Cu", "4c", 0.1666, 0.75, 0.8328], ["Ga", "4c", 0.1668, 0.2505, 0.8337], ["Al", "2a", 0, 0.5005, 0], ["Al", "2b", 0, 0.7507, 0.5], ["Al", "4c", 0.1669, 1.0006, 0.3334], ["Se", "4c", 0.0822, 0.6245, 0.1665], ["Se", "4c", 0.0814, 0.8758, 0.6656], ["Se", "4c", 0.0834, 0.3765, 0.6662], ["Se", "4c", 0.0845, 0.1244, 0.1669], ["Se", "4c", 0.25, 0.3762, 0.0013], ["Se", "4c", 0.2495, 0.626, 0.5011]], "relaxed_in": "r²SCAN", "starting_structure": "a guess, made by putting other elements into another crystal's structure, and relaxing or resizing it with learned potentials"}, "ground_state": {"method": "r²SCAN", "program": "our DFT code", "energy_above_hull_meV_per_atom": 1, "magnetic_order": "none"}, "notes_on_the_results": {"notes": ["Charges from +1 to −1 were calculated, in a supercell of 72 atoms whose images lie 11.1 Å apart. There, at one mean-value k-point, away from Γ, VASP relaxed eight defect structures with PBEsol, and then, with r²SCAN, the best at each charge that the defect held. A relaxation stops, often at its first step in the second functional, once it is predicted to gain under 4 meV more in the first or 8 meV in the second, and that gain is counted. One that runs out of steps may have up to 50 meV left. The size correction (after Kumagai and Oba) uses a static permittivity of 9.6 to 10.1 by axis. Of three sites it is on the one that is lowest at a charge of −1, by 0.02 and 0.02 eV in PBEsol. Its other charges were started only there, and on another site its levels may differ. Of the four sites that Cu has, only three were calculated.", "VASP then ran HSE06 on two of the defect's structures and on the perfect cell, with the atoms held. Those are the states that were stable in r²SCAN or might become so, and the hybrid hasn't tested any other charge. The valence-band top is the perfect cell's highest level, moved by r²SCAN's step from its k-point to the true top, and the gap of 1.9 eV is HSE06's by our DFT code.", "As the Fermi level rises through the gap, the defect's charge goes from 0 to −1. (0/−1) is shallow: no deeper state of its hole was found, and a hydrogen-like model with a calculated band mass of 0.59 free-electron masses binds it by roughly 0.084 eV. No positive state was found to be stable in the gap.", "Counting from the valence-band top, the study from r²SCAN's energies, in the same gap, has (0/−1) shallow, about 0.084 eV from the valence-band top by a hydrogen-like model.", "At a charge of −1, its 4 nearest Se (at first 2.42 Å away) move about 0.1 Å inwards.", "In HSE06 some of the charge is in a band at a charge of 0, so that state is left out.", "These further numbers aren't settled. A state at a charge of 0 isn't counted, since some of the charge is in a band. If it is counted, then by HSE06's own states, at 0 and −1, (0/−1) lies 0.10 eV above the valence-band top. The energy of so spread a hole depends on the cell. At its one k-point, the perfect crystal's highest filled level lies 0.11 eV below the valence-band top, and the hole gains up to 0.08 eV by exchange with itself."]}, "run_times": {"this_property": ["Our DFT code, r²SCAN single point (24 atoms, 24 k-points): 23 s on 4 vCPUs (AMD EPYC).", "Our DFT code, HSE06 single point with band energies (24 atoms, 45 k-points, bands at 1 k-point): 8.0 min on 32 vCPUs (AMD EPYC).", "Our DFT code, r²SCAN single point with band energies (24 atoms, 45 k-points, bands at 4 k-points): 18 s on 16 vCPUs (AMD EPYC).", "Our DFT code, r²SCAN DFPT Γ-point phonons, permittivity and Born charges with their ground state (24 atoms, 45 k-points, 192-point k-mesh for the density and further k-points of its own for the field's response): 12 min on 16 vCPUs (AMD EPYC).", "pydefect, finite-size charge corrections, 8 runs: 2 to 4 s each on 4 vCPUs, summing to 26 s.", "Its runs, timed or not, include those on the perfect crystal, and the semilocal search for the defect's structures."]}}